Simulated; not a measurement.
{"series": "A film of polar (Pca2₁) HfO₂, at the polar bulk's lattice, between Au(111) electrodes", "what_changes": "the film's orientation", "about": "These values are gathered from the members' own records, and the series may have further members that aren't given here. A pair of members is compared in the methods that have both. The methods disagree on it if two put it in opposite orders, each by more than any stated margin, and it's otherwise too close to tell if one is within that margin. Signs are counted likewise. A percentage is null where the mean size is within the margin. Agreement between methods doesn't show that they're right.", "quantities": [{"quantity": "the electron barrier at the top electrode, with the polarisation pointing towards it, with HSE06's band edges, in eV", "methods_and_checks": ["Each is a shorted, periodic stack at 0 K, relaxed in r²SCAN+rVV10 in VASP from one domain, with interfaces that the learned potential PET-MAD proposed. The other methods are single points on that structure. The electrodes are strained onto the film, by amounts and in cells that can differ between members. An alloy is one ordered arrangement. A stack with an electrode of pure Fe, Co or Ni has collinear spin, and any other has no spin, even if it's magnetic. A barrier is the distance from the Fermi level to the film's band edge, extrapolated to its outermost cations along the straight line of the electrostatic potential at its middle's atoms, whose slope is the field. In a polar (001) fluorite that line is fitted with a tail from each face, which falls to 31% a plane, so its field is the one that the middle would have without the faces' distortions. The values with HSE06's edges are r²SCAN+rVV10's, moved by HSE06's shift of the edge in the film's bulk, so for one bulk their changes are r²SCAN+rVV10's own. These ideal interfaces miss our marks against measured ones, which are rough, oxidised and full of defects. Our 52 barriers with HSE06's edges are a mean of 0.6 eV (28%) off, counting three that we couldn't calculate as wholly wrong, and their changes between electrodes 0.47 eV (94%), with 71% of signs right. In GaN the Fermi level always came out too near the valence band, by up to 1.2 eV. In our own tests, HSE06 in the whole stack differed from its edges alone by a mean of 0.15 eV, and by up to 0.7 (25%). An electrode twice as thick moved two stacks' barriers by up to 0.07 eV (3%), and Quantum ESPRESSO matched VASP's PBEsol barriers to a mean of 0.01 eV (under 1%). Faces of nearly the same energy can have very different barriers, and the search can miss a lower one. Between HfO₂, Hf₀.₅Zr₀.₅O₂ and ZrO₂ on one electrode, beyond the usual shift between those films, 30% of the barriers differed by over 0.25 eV (14% of their mean), and the worst by 2.5 eV, which can reverse the change on switching. So such a difference may come from the face that was found, and not from the film or electrode."], "members": [{"member": "(001), 8 cation planes thick", "note": "Its cell has 79 Å², with an electrode strained by up to 4%. The film is reconstructed at both faces, which can move a barrier by several tenths of an eV. It has doubts on a distorted electrode.", "HSE06's edges on r²SCAN+rVV10's line-up": 3.73}, {"member": "(111), 6 cation planes thick", "note": "Its cell has 45 Å², with an electrode strained by up to 8%. It has doubts on a distorted electrode.", "HSE06's edges on r²SCAN+rVV10's line-up": 2.46}]}, {"quantity": "the electron barrier at the top electrode, with the polarisation pointing towards it, in eV", "methods_and_checks": ["Each is a shorted, periodic stack at 0 K, relaxed in r²SCAN+rVV10 in VASP from one domain, with interfaces that the learned potential PET-MAD proposed. The other methods are single points on that structure. The electrodes are strained onto the film, by amounts and in cells that can differ between members. An alloy is one ordered arrangement. A stack with an electrode of pure Fe, Co or Ni has collinear spin, and any other has no spin, even if it's magnetic. A barrier is the distance from the Fermi level to the film's band edge, extrapolated to its outermost cations along the straight line of the electrostatic potential at its middle's atoms, whose slope is the field. In a polar (001) fluorite that line is fitted with a tail from each face, which falls to 31% a plane, so its field is the one that the middle would have without the faces' distortions. These ideal interfaces miss our marks against measured ones, which are rough, oxidised and full of defects. Our 52 barriers with HSE06's edges are a mean of 0.6 eV (28%) off, counting three that we couldn't calculate as wholly wrong, and their changes between electrodes 0.47 eV (94%), with 71% of signs right. In GaN the Fermi level always came out too near the valence band, by up to 1.2 eV. In our own tests, HSE06 in the whole stack differed from its edges alone by a mean of 0.15 eV, and by up to 0.7 (25%). An electrode twice as thick moved two stacks' barriers by up to 0.07 eV (3%), and Quantum ESPRESSO matched VASP's PBEsol barriers to a mean of 0.01 eV (under 1%). Faces of nearly the same energy can have very different barriers, and the search can miss a lower one. Between HfO₂, Hf₀.₅Zr₀.₅O₂ and ZrO₂ on one electrode, beyond the usual shift between those films, 30% of the barriers differed by over 0.25 eV (14% of their mean), and the worst by 2.5 eV, which can reverse the change on switching. So such a difference may come from the face that was found, and not from the film or electrode."], "members": [{"member": "(001), 8 cation planes thick", "note": "Its cell has 79 Å², with an electrode strained by up to 4%. The film is reconstructed at both faces, which can move a barrier by several tenths of an eV. It has doubts on a distorted electrode.", "r²SCAN+rVV10": 3.31, "PBEsol": 2.97, "LDA": 2.87, "RPBE": 3.09, "TASK": 3.91}, {"member": "(111), 6 cation planes thick", "note": "Its cell has 45 Å², with an electrode strained by up to 8%. It has doubts on a distorted electrode.", "r²SCAN+rVV10": 2.04, "PBEsol": 1.8, "LDA": 1.7, "RPBE": 1.89, "TASK": 2.52}], "agreement": {"margin": 0.05, "all methods": {"on_each_member's_sign": {"agree": 2, "disagree": 0}, "on_each_pair's_order": {"agree": 1, "disagree": 0}}, "PBEsol against r²SCAN+rVV10": {"on_each_member's_sign": {"agree": 2, "disagree": 0}, "on_each_pair's_order": {"agree": 1, "disagree": 0}, "mean_difference": -0.29, "mean_absolute_difference_as_percent_of_the_mean_size": 10.8, "mean_absolute_difference_in_changes_between_members_as_percent_of_their_mean_size": 7.9}, "LDA against r²SCAN+rVV10": {"on_each_member's_sign": {"agree": 2, "disagree": 0}, "on_each_pair's_order": {"agree": 1, "disagree": 0}, "mean_difference": -0.39, "mean_absolute_difference_as_percent_of_the_mean_size": 14.6, "mean_absolute_difference_in_changes_between_members_as_percent_of_their_mean_size": 7.9}, "RPBE against r²SCAN+rVV10": {"on_each_member's_sign": {"agree": 2, "disagree": 0}, "on_each_pair's_order": {"agree": 1, "disagree": 0}, "mean_difference": -0.185, "mean_absolute_difference_as_percent_of_the_mean_size": 6.9, "mean_absolute_difference_in_changes_between_members_as_percent_of_their_mean_size": 5.5}, "TASK against r²SCAN+rVV10": {"on_each_member's_sign": {"agree": 2, "disagree": 0}, "on_each_pair's_order": {"agree": 1, "disagree": 0}, "mean_difference": 0.54, "mean_absolute_difference_as_percent_of_the_mean_size": 20.2, "mean_absolute_difference_in_changes_between_members_as_percent_of_their_mean_size": 9.4}}}, {"quantity": "the electron barrier at the top electrode, with the polarisation pointing away from it, with HSE06's band edges, in eV", "methods_and_checks": ["Each is a shorted, periodic stack at 0 K, relaxed in r²SCAN+rVV10 in VASP from one domain, with interfaces that the learned potential PET-MAD proposed. The other methods are single points on that structure. The electrodes are strained onto the film, by amounts and in cells that can differ between members. An alloy is one ordered arrangement. A stack with an electrode of pure Fe, Co or Ni has collinear spin, and any other has no spin, even if it's magnetic. A barrier is the distance from the Fermi level to the film's band edge, extrapolated to its outermost cations along the straight line of the electrostatic potential at its middle's atoms, whose slope is the field. In a polar (001) fluorite that line is fitted with a tail from each face, which falls to 31% a plane, so its field is the one that the middle would have without the faces' distortions. The values with HSE06's edges are r²SCAN+rVV10's, moved by HSE06's shift of the edge in the film's bulk, so for one bulk their changes are r²SCAN+rVV10's own. These ideal interfaces miss our marks against measured ones, which are rough, oxidised and full of defects. Our 52 barriers with HSE06's edges are a mean of 0.6 eV (28%) off, counting three that we couldn't calculate as wholly wrong, and their changes between electrodes 0.47 eV (94%), with 71% of signs right. In GaN the Fermi level always came out too near the valence band, by up to 1.2 eV. In our own tests, HSE06 in the whole stack differed from its edges alone by a mean of 0.15 eV, and by up to 0.7 (25%). An electrode twice as thick moved two stacks' barriers by up to 0.07 eV (3%), and Quantum ESPRESSO matched VASP's PBEsol barriers to a mean of 0.01 eV (under 1%). Faces of nearly the same energy can have very different barriers, and the search can miss a lower one. Between HfO₂, Hf₀.₅Zr₀.₅O₂ and ZrO₂ on one electrode, beyond the usual shift between those films, 30% of the barriers differed by over 0.25 eV (14% of their mean), and the worst by 2.5 eV, which can reverse the change on switching. So such a difference may come from the face that was found, and not from the film or electrode."], "members": [{"member": "(001), 8 cation planes thick", "note": "Its cell has 79 Å², with an electrode strained by up to 4%. The film is reconstructed at both faces, which can move a barrier by several tenths of an eV. It has doubts on a distorted electrode.", "HSE06's edges on r²SCAN+rVV10's line-up": 3.58}, {"member": "(111), 6 cation planes thick", "note": "Its cell has 45 Å², with an electrode strained by up to 8%. It has doubts on a distorted electrode.", "HSE06's edges on r²SCAN+rVV10's line-up": 3.01}]}, {"quantity": "the electron barrier at the top electrode, with the polarisation pointing away from it, in eV", "methods_and_checks": ["Each is a shorted, periodic stack at 0 K, relaxed in r²SCAN+rVV10 in VASP from one domain, with interfaces that the learned potential PET-MAD proposed. The other methods are single points on that structure. The electrodes are strained onto the film, by amounts and in cells that can differ between members. An alloy is one ordered arrangement. A stack with an electrode of pure Fe, Co or Ni has collinear spin, and any other has no spin, even if it's magnetic. A barrier is the distance from the Fermi level to the film's band edge, extrapolated to its outermost cations along the straight line of the electrostatic potential at its middle's atoms, whose slope is the field. In a polar (001) fluorite that line is fitted with a tail from each face, which falls to 31% a plane, so its field is the one that the middle would have without the faces' distortions. These ideal interfaces miss our marks against measured ones, which are rough, oxidised and full of defects. Our 52 barriers with HSE06's edges are a mean of 0.6 eV (28%) off, counting three that we couldn't calculate as wholly wrong, and their changes between electrodes 0.47 eV (94%), with 71% of signs right. In GaN the Fermi level always came out too near the valence band, by up to 1.2 eV. In our own tests, HSE06 in the whole stack differed from its edges alone by a mean of 0.15 eV, and by up to 0.7 (25%). An electrode twice as thick moved two stacks' barriers by up to 0.07 eV (3%), and Quantum ESPRESSO matched VASP's PBEsol barriers to a mean of 0.01 eV (under 1%). Faces of nearly the same energy can have very different barriers, and the search can miss a lower one. Between HfO₂, Hf₀.₅Zr₀.₅O₂ and ZrO₂ on one electrode, beyond the usual shift between those films, 30% of the barriers differed by over 0.25 eV (14% of their mean), and the worst by 2.5 eV, which can reverse the change on switching. So such a difference may come from the face that was found, and not from the film or electrode."], "members": [{"member": "(001), 8 cation planes thick", "note": "Its cell has 79 Å², with an electrode strained by up to 4%. The film is reconstructed at both faces, which can move a barrier by several tenths of an eV. It has doubts on a distorted electrode.", "r²SCAN+rVV10": 3.15, "PBEsol": 2.85, "LDA": 2.76, "RPBE": 2.96, "TASK": 3.77}, {"member": "(111), 6 cation planes thick", "note": "Its cell has 45 Å², with an electrode strained by up to 8%. It has doubts on a distorted electrode.", "r²SCAN+rVV10": 2.59, "PBEsol": 2.31, "LDA": 2.21, "RPBE": 2.41, "TASK": 3.19}], "agreement": {"margin": 0.05, "all methods": {"on_each_member's_sign": {"agree": 2, "disagree": 0}, "on_each_pair's_order": {"agree": 1, "disagree": 0}}, "PBEsol against r²SCAN+rVV10": {"on_each_member's_sign": {"agree": 2, "disagree": 0}, "on_each_pair's_order": {"agree": 1, "disagree": 0}, "mean_difference": -0.29, "mean_absolute_difference_as_percent_of_the_mean_size": 10.1, "mean_absolute_difference_in_changes_between_members_as_percent_of_their_mean_size": 3.6}, "LDA against r²SCAN+rVV10": {"on_each_member's_sign": {"agree": 2, "disagree": 0}, "on_each_pair's_order": {"agree": 1, "disagree": 0}, "mean_difference": -0.385, "mean_absolute_difference_as_percent_of_the_mean_size": 13.4, "mean_absolute_difference_in_changes_between_members_as_percent_of_their_mean_size": 1.8}, "RPBE against r²SCAN+rVV10": {"on_each_member's_sign": {"agree": 2, "disagree": 0}, "on_each_pair's_order": {"agree": 1, "disagree": 0}, "mean_difference": -0.185, "mean_absolute_difference_as_percent_of_the_mean_size": 6.4, "mean_absolute_difference_in_changes_between_members_as_percent_of_their_mean_size": 1.8}, "TASK against r²SCAN+rVV10": {"on_each_member's_sign": {"agree": 2, "disagree": 0}, "on_each_pair's_order": {"agree": 1, "disagree": 0}, "mean_difference": 0.61, "mean_absolute_difference_as_percent_of_the_mean_size": 21.3, "mean_absolute_difference_in_changes_between_members_as_percent_of_their_mean_size": 3.6}}}, {"quantity": "the upward polarisation in the film's middle, as a share of the bulk's at the same strain, after relaxing from the upward state", "methods_and_checks": ["Each is a shorted, periodic stack at 0 K, relaxed in r²SCAN+rVV10 in VASP from one domain, with interfaces that the learned potential PET-MAD proposed. The other methods are single points on that structure. The electrodes are strained onto the film, by amounts and in cells that can differ between members. An alloy is one ordered arrangement. A stack with an electrode of pure Fe, Co or Ni has collinear spin, and any other has no spin, even if it's magnetic. The barriers' changes on switching also miss our mark. Eight are a mean of 0.7 eV (130%) from measured ones, which is worse than guessing no change. SrRuO₃'s screening length on BaTiO₃ is 2.1 and 3.4 times two measured ones. An electrode twice as thick moved two stacks' changes by 0.05 eV (14 and 10%). Faces of nearly the same energy can have very different barriers, and the search can miss a lower one. Between HfO₂, Hf₀.₅Zr₀.₅O₂ and ZrO₂ on one electrode, beyond the usual shift between those films, 30% of the barriers differed by over 0.25 eV (14% of their mean), and the worst by 2.5 eV, which can reverse the change on switching. So such a difference may come from the face that was found, and not from the film or electrode."], "members": [{"member": "(001), 8 cation planes thick", "note": "Its cell has 79 Å², with an electrode strained by up to 4%. The film is reconstructed at both faces, which can move a barrier by several tenths of an eV. It has doubts on a distorted electrode.", "r²SCAN+rVV10": 1.02}, {"member": "(111), 6 cation planes thick", "note": "Its cell has 45 Å², with an electrode strained by up to 8%. It has doubts on a distorted electrode.", "r²SCAN+rVV10": 0.84}]}, {"quantity": "the top electrode's electron barrier with the polarisation pointing away from it, less that with it pointing towards it, in eV", "methods_and_checks": ["Each is a shorted, periodic stack at 0 K, relaxed in r²SCAN+rVV10 in VASP from one domain, with interfaces that the learned potential PET-MAD proposed. The other methods are single points on that structure. The electrodes are strained onto the film, by amounts and in cells that can differ between members. An alloy is one ordered arrangement. A stack with an electrode of pure Fe, Co or Ni has collinear spin, and any other has no spin, even if it's magnetic. A barrier is the distance from the Fermi level to the film's band edge, extrapolated to its outermost cations along the straight line of the electrostatic potential at its middle's atoms, whose slope is the field. In a polar (001) fluorite that line is fitted with a tail from each face, which falls to 31% a plane, so its field is the one that the middle would have without the faces' distortions. A cubic electrode on a perovskite starts from one registry in both polarities, and otherwise each polarity has its own lowest interfaces. A change in their bonding can outweigh the imperfect screening, and reverse the sign. The barriers' changes on switching also miss our mark. Eight are a mean of 0.7 eV (130%) from measured ones, which is worse than guessing no change. SrRuO₃'s screening length on BaTiO₃ is 2.1 and 3.4 times two measured ones. An electrode twice as thick moved two stacks' changes by 0.05 eV (14 and 10%). Faces of nearly the same energy can have very different barriers, and the search can miss a lower one. Between HfO₂, Hf₀.₅Zr₀.₅O₂ and ZrO₂ on one electrode, beyond the usual shift between those films, 30% of the barriers differed by over 0.25 eV (14% of their mean), and the worst by 2.5 eV, which can reverse the change on switching. So such a difference may come from the face that was found, and not from the film or electrode."], "members": [{"member": "(001), 8 cation planes thick", "note": "Its cell has 79 Å², with an electrode strained by up to 4%. The film is reconstructed at both faces, which can move a barrier by several tenths of an eV. It has doubts on a distorted electrode.", "r²SCAN+rVV10": -0.16, "PBEsol": -0.12, "LDA": -0.1, "RPBE": -0.13, "TASK": -0.15}, {"member": "(111), 6 cation planes thick", "note": "Its cell has 45 Å², with an electrode strained by up to 8%. It has doubts on a distorted electrode.", "r²SCAN+rVV10": 0.55, "PBEsol": 0.51, "LDA": 0.51, "RPBE": 0.52, "TASK": 0.67}], "agreement": {"margin": 0.05, "all methods": {"on_each_member's_sign": {"agree": 2, "disagree": 0}, "on_each_pair's_order": {"agree": 1, "disagree": 0}}, "PBEsol against r²SCAN+rVV10": {"on_each_member's_sign": {"agree": 2, "disagree": 0}, "on_each_pair's_order": {"agree": 1, "disagree": 0}, "mean_difference": 0.0, "mean_absolute_difference_as_percent_of_the_mean_size": 11.3, "mean_absolute_difference_in_changes_between_members_as_percent_of_their_mean_size": 11.3}, "LDA against r²SCAN+rVV10": {"on_each_member's_sign": {"agree": 2, "disagree": 0}, "on_each_pair's_order": {"agree": 1, "disagree": 0}, "mean_difference": 0.01, "mean_absolute_difference_as_percent_of_the_mean_size": 14.1, "mean_absolute_difference_in_changes_between_members_as_percent_of_their_mean_size": 14.1}, "RPBE against r²SCAN+rVV10": {"on_each_member's_sign": {"agree": 2, "disagree": 0}, "on_each_pair's_order": {"agree": 1, "disagree": 0}, "mean_difference": 0.0, "mean_absolute_difference_as_percent_of_the_mean_size": 8.5, "mean_absolute_difference_in_changes_between_members_as_percent_of_their_mean_size": 8.5}, "TASK against r²SCAN+rVV10": {"on_each_member's_sign": {"agree": 2, "disagree": 0}, "on_each_pair's_order": {"agree": 1, "disagree": 0}, "mean_difference": 0.065, "mean_absolute_difference_as_percent_of_the_mean_size": 18.3, "mean_absolute_difference_in_changes_between_members_as_percent_of_their_mean_size": 15.5}}}, {"quantity": "the top electrode's effective screening length, in Å", "methods_and_checks": ["Each is a shorted, periodic stack at 0 K, relaxed in r²SCAN+rVV10 in VASP from one domain, with interfaces that the learned potential PET-MAD proposed. The other methods are single points on that structure. The electrodes are strained onto the film, by amounts and in cells that can differ between members. An alloy is one ordered arrangement. A stack with an electrode of pure Fe, Co or Ni has collinear spin, and any other has no spin, even if it's magnetic. A barrier is the distance from the Fermi level to the film's band edge, extrapolated to its outermost cations along the straight line of the electrostatic potential at its middle's atoms, whose slope is the field. In a polar (001) fluorite that line is fitted with a tail from each face, which falls to 31% a plane, so its field is the one that the middle would have without the faces' distortions. The effective screening length is ε₀ times the barrier's change on switching, over the displacement field's. A cubic electrode on a perovskite starts from one registry in both polarities, and otherwise each polarity has its own lowest interfaces. A change in their bonding can outweigh the imperfect screening, and reverse the sign. The barriers' changes on switching also miss our mark. Eight are a mean of 0.7 eV (130%) from measured ones, which is worse than guessing no change. SrRuO₃'s screening length on BaTiO₃ is 2.1 and 3.4 times two measured ones. An electrode twice as thick moved two stacks' changes by 0.05 eV (14 and 10%). Faces of nearly the same energy can have very different barriers, and the search can miss a lower one. Between HfO₂, Hf₀.₅Zr₀.₅O₂ and ZrO₂ on one electrode, beyond the usual shift between those films, 30% of the barriers differed by over 0.25 eV (14% of their mean), and the worst by 2.5 eV, which can reverse the change on switching. So such a difference may come from the face that was found, and not from the film or electrode."], "members": [{"member": "(001), 8 cation planes thick", "note": "Its cell has 79 Å², with an electrode strained by up to 4%. The film is reconstructed at both faces, which can move a barrier by several tenths of an eV. It has doubts on a distorted electrode.", "r²SCAN+rVV10": -0.012}, {"member": "(111), 6 cation planes thick", "note": "Its cell has 45 Å², with an electrode strained by up to 8%. It has doubts on a distorted electrode.", "r²SCAN+rVV10": 0.098}]}, {"quantity": "the field along the polarisation, in MV/cm", "methods_and_checks": ["Each is a shorted, periodic stack at 0 K, relaxed in r²SCAN+rVV10 in VASP from one domain, with interfaces that the learned potential PET-MAD proposed. The other methods are single points on that structure. The electrodes are strained onto the film, by amounts and in cells that can differ between members. An alloy is one ordered arrangement. A stack with an electrode of pure Fe, Co or Ni has collinear spin, and any other has no spin, even if it's magnetic. A barrier is the distance from the Fermi level to the film's band edge, extrapolated to its outermost cations along the straight line of the electrostatic potential at its middle's atoms, whose slope is the field. In a polar (001) fluorite that line is fitted with a tail from each face, which falls to 31% a plane, so its field is the one that the middle would have without the faces' distortions. A cubic electrode on a perovskite starts from one registry in both polarities, and otherwise each polarity has its own lowest interfaces. A change in their bonding can outweigh the imperfect screening, and reverse the sign. The barriers' changes on switching also miss our mark. Eight are a mean of 0.7 eV (130%) from measured ones, which is worse than guessing no change. SrRuO₃'s screening length on BaTiO₃ is 2.1 and 3.4 times two measured ones. An electrode twice as thick moved two stacks' changes by 0.05 eV (14 and 10%). Faces of nearly the same energy can have very different barriers, and the search can miss a lower one. Between HfO₂, Hf₀.₅Zr₀.₅O₂ and ZrO₂ on one electrode, beyond the usual shift between those films, 30% of the barriers differed by over 0.25 eV (14% of their mean), and the worst by 2.5 eV, which can reverse the change on switching. So such a difference may come from the face that was found, and not from the film or electrode."], "members": [{"member": "(001), 8 cation planes thick", "note": "Its cell has 79 Å², with an electrode strained by up to 4%. The film is reconstructed at both faces, which can move a barrier by several tenths of an eV. It has doubts on a distorted electrode.", "r²SCAN+rVV10": 0.89, "PBEsol": 0.71, "LDA": 0.59, "RPBE": 0.75, "TASK": 0.84}, {"member": "(111), 6 cation planes thick", "note": "Its cell has 45 Å², with an electrode strained by up to 8%. It has doubts on a distorted electrode.", "r²SCAN+rVV10": -3.78, "PBEsol": -3.47, "LDA": -3.48, "RPBE": -3.53, "TASK": -4.56}], "agreement": {"margin": 0.3, "all methods": {"on_each_member's_sign": {"agree": 2, "disagree": 0}, "on_each_pair's_order": {"agree": 1, "disagree": 0}}, "PBEsol against r²SCAN+rVV10": {"on_each_member's_sign": {"agree": 2, "disagree": 0}, "on_each_pair's_order": {"agree": 1, "disagree": 0}, "mean_difference": 0.065, "mean_absolute_difference_as_percent_of_the_mean_size": 10.5, "mean_absolute_difference_in_changes_between_members_as_percent_of_their_mean_size": 10.5}, "LDA against r²SCAN+rVV10": {"on_each_member's_sign": {"agree": 2, "disagree": 0}, "on_each_pair's_order": {"agree": 1, "disagree": 0}, "mean_difference": 0.0, "mean_absolute_difference_as_percent_of_the_mean_size": 12.8, "mean_absolute_difference_in_changes_between_members_as_percent_of_their_mean_size": 12.8}, "RPBE against r²SCAN+rVV10": {"on_each_member's_sign": {"agree": 2, "disagree": 0}, "on_each_pair's_order": {"agree": 1, "disagree": 0}, "mean_difference": 0.055, "mean_absolute_difference_as_percent_of_the_mean_size": 8.4, "mean_absolute_difference_in_changes_between_members_as_percent_of_their_mean_size": 8.4}, "TASK against r²SCAN+rVV10": {"on_each_member's_sign": {"agree": 2, "disagree": 0}, "on_each_pair's_order": {"agree": 1, "disagree": 0}, "mean_difference": -0.415, "mean_absolute_difference_as_percent_of_the_mean_size": 17.8, "mean_absolute_difference_in_changes_between_members_as_percent_of_their_mean_size": 15.6}}}]}